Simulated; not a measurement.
{"title": "H(g) + SiH₂Cl* → SiH₂* + HCl(g), at a surface Si atom on otherwise H-covered 4H-SiC(11-20)", "sort": "abstraction by a radical", "process": "epitaxy on 4H-SiC from the vapour, or its doping, pretreatment or contamination", "equation": "H(g) + SiH₂Cl* → SiH₂* + HCl(g)", "surface": "H-covered 4H-SiC(11-20): the unreconstructed a-plane. Each dangling bond bears H, except at the reacting site. The site is two bonded surface atoms (Si and C), of which the first bears SiH₂Cl and the second H. The step takes place at the first of those two atoms. In the equation, * marks a group on the surface.", "molecules": ["atomic hydrogen"], "series": [{"series": "abstraction by a radical, as the reaction changes (crystal: 4H-SiC; face: (11-20); cover of the other sites: H; other atom's group: H; at a surface Si atom)", "what_changes": "the reaction", "here": "H(g) + SiH₂Cl* → SiH₂* + HCl(g)"}, {"series": "abstraction by a radical, as the face changes (reaction: H(g) + SiH₂Cl* → SiH₂* + HCl(g); crystal: 4H-SiC; cover of the other sites: H; other atom's group: H)", "what_changes": "the face", "here": "(11-20), at a surface Si atom"}], "method": {"slab": "The slab has 5 atomic layers, and was built at the bulk's r²SCAN+rVV10 lattice constants. Its lowest layer is held, as is the underside's ending of H. The top's reconstruction and cover were chosen, and weren't tested against others. For this record DFT relaxed all but the 32 held atoms of the slab's 115 (Si₄₁C₄₀H₃₃Cl), in a periodic cell of 10.65 by 10.07 Å at 90° (1.07 nm²) that is 27.5 Å high.", "dft": "Plane-wave PAW DFT in our DFT code, with a cutoff of 510 eV (around which the plane waves fade out), a 2×2 mesh of k-points shifted from Γ by 0.5 and 0.5 of a step, Gaussian smearing of 0.02 eV and a dipole correction. Each gas is one molecule in a box, at the same cutoff. Structures were converged on r²SCAN+rVV10's own forces, to 0.03 eV/Å unless a doubt says otherwise, by our optimiser, in which a learned potential only chooses the next point. Each energy is then a single point with a search for lower electronic states, magnetic ones included. The values in HSE06-D3(BJ), rev-vdW-DF2, RPBE and ωB97M-V are such single points on r²SCAN+rVV10's structures, and not those methods' own minima or saddles. RPBE has no dispersion term, so can put a state that dispersion binds, as it does a large adsorbed molecule, far too high.", "search": "Paths were searched with the potential PET-MAD (PET-MAD-S 1.6, learned from r²SCAN without spin), with D3(BJ) added. From 1 choice of reacting atoms it relaxed 333 poses with the bonds half made, tried to climb from 11 of them to saddles, and drove the bonds from 30 other starts, and found 19 paths, repeats included. 4 of the lowest paths were then tried in DFT. A path, or another reaction altogether, may exist.", "zero_point_terms": "They are harmonic, from the vibrations of 6 atoms at and around the reacting bonds, with all the others held. Each is for r²SCAN+rVV10's own states, and needn't suit a method whose value is between others.", "warnings": "The optimiser's points go through the program's interface for dynamics, which can warn of a trajectory's energy whenever the search jumps to an unrelated structure. A real change of electronic state at a given structure shows against its single point, and is then listed as a doubt."}, "known_errors": ["This sort of step missed our check against measurements. Against 3 measured activation energies for an H atom to take hydrogen from silicon or diamond, with zero-point terms added and the lowest of our mechanisms for each, r²SCAN+rVV10 was off by 0.15 eV on average (131% of their mean size), and too low in each. Most of that error is diamond's, as silicon has almost no barrier.", "In 94 random steps of this kind, a second search with two to four times the tries found a path more than 0.1 eV lower, or one with no barrier, in 6, where barriers averaged 1.0 eV. Six slower ones hadn't ended, and neither search can find a mechanism that wasn't among its routes.", "On our structures, mostly of non-metals, VASP's single points repeated 133 of r²SCAN+rVV10's barriers to 0.008 eV on average (1% of their mean size), and 159 reaction energies to 0.012 eV (1%). A finer k-mesh moved such values by under 0.01 eV on average (under 1%), and by 0.17 eV at most.", "Energies are electronic ones, extrapolated to no smearing, with no zero-point, thermal or entropy terms and no spin–orbit coupling. They hold for this slab and coverage, and the slab's size wasn't varied for this case."], "reacting_bonds": {"where_the_product's_search_began": "the radical bonds to the Cl atom", "bonds_to_form": ["H116–Cl113"], "bonds_to_break": ["Si112–Cl113"]}, "outcome": "No path for this step was found, so the barrier is unknown. One search ended thus: “It reacted in another way first.” The product is the lowest that a separate search with the potential found, relaxed by DFT.", "values": [{"quantity": "barrier", "definition": "No path was found.", "eV": null}, {"quantity": "adsorption energy", "definition": "The energy of the adsorbed complex less that of the reactants apart. It's negative where the gas binds, before it reacts. Only places near the reacting sites were searched.", "eV": {"r²SCAN+rVV10": -0.03, "HSE06-D3(BJ)": -0.01, "rev-vdW-DF2": -0.03, "RPBE": 0.02, "ωB97M-V": 0.02}, "agreement": "The slab's 4 methods with dispersion lie on both sides of zero, and span 0.05 eV.", "zero_point_term_to_add_eV": {"r²SCAN+rVV10": 0.01}}, {"quantity": "reaction energy", "definition": "The energy of the products apart less that of the reactants apart. It's negative where the step releases energy.", "eV": {"r²SCAN+rVV10": 0.01, "HSE06-D3(BJ)": 0.07, "rev-vdW-DF2": -0.1, "RPBE": -0.27, "ωB97M-V": 0.17}, "agreement": "The slab's 4 methods with dispersion disagree on the sign, and span 0.27 eV.", "zero_point_term_to_add_eV": {"r²SCAN+rVV10": 0.08}}], "notes": ["The search met a form of the surface 0.05 eV below the one that it began from, and energies count from the lower. A state that doesn't share that form may be too high by about as much."], "states": {"about": "All of these are r²SCAN+rVV10's, unless a key names another method. An atom's number is its place in the cell, and a bonded neighbour is any atom within about 1.3 times the sum of the covalent radii, which at a saddle can be a mere contact. Energies count from the surface before the step, with any arriving gas far away. Stiff vibrations are the harmonic ones above 1300 cm⁻¹, of the atoms around the reacting bonds alone. Bader's charges are left out where their basins were doubtful, and on a slab with covalent bonds between like atoms, where their signs can mislead. Löwdin's are on another scale, and are too positive by the electrons that their orbitals miss, as their mean shows. Atoms' moments are Hirshfeld's. A slab's gap and edges are those of the whole thin slab at its k-points, surface states and underside included, so they aren't the material's own. Those points omit Γ, so they can overstate even the slab's gap, and serve only to compare states. Where a molecule has no bound empty level, its LUMO is a state of its box. The dipole is the whole cell's, and is positive where its positive end is on top.", "in_order": [{"state": "the surface before the step", "is": "a minimum", "lengths_Å": {"Si112–Cl113": 2.08}, "stiff_vibrations_per_cm": [2200, 2210], "bonded_neighbours_Å": {"Si112": "H115 1.48, H114 1.49, Cl113 2.08, Si9 2.37", "Cl113": "Si112 2.08"}, "loewdin_charges_e": {"Si112": 0.56, "Cl113": -0.26, "mean of all atoms": 0.04}, "gap_eV": {"r²SCAN+rVV10": 3.89, "HSE06-D3(BJ)": 4.5}, "band_edges_from_the_vacuum_eV": {"r²SCAN+rVV10": {"highest_filled": -5.95, "lowest_empty": -2.06}, "HSE06-D3(BJ)": {"highest_filled": -6.35, "lowest_empty": -1.85}}, "dipole_e_Å": -0.21}, {"state": "the arriving gas", "is": "an atom of H", "bonded_neighbours_Å": {"H116": "none"}, "bader_charges_e": {"H116": 0.0}, "loewdin_charges_e": {"H116": 0.0, "mean of all atoms": 0.0}, "moments_muB": {"molecule": 1.0, "H116": 1.0}}, {"state": "the adsorbed complex", "is": "a minimum off the path, the lowest that was found with the gas whole, which may lie at another site", "energy_eV": -0.03, "lengths_Å": {"H116–Cl113": 2.98, "H116–H108": 3.94}, "stiff_vibrations_per_cm": [2202, 2214], "bonded_neighbours_Å": {"H108": "Si14 1.49", "Cl113": "Si112 2.08", "H116": "none"}, "loewdin_charges_e": {"H108": -0.12, "Cl113": -0.26, "H116": 0.0, "mean of all atoms": 0.04}, "moments_muB": {"cell": 1.0, "H116": 0.96}, "gap_eV": {"r²SCAN+rVV10": 3.52, "HSE06-D3(BJ)": 4.49}, "dipole_e_Å": -0.22}, {"state": "the surface after the step", "is": "a minimum", "stiff_vibrations_per_cm": [2160, 2182], "bonded_neighbours_Å": {"Si112": "H115 1.49, H114 1.49, Si9 2.35"}, "loewdin_charges_e": {"Si112": 0.16, "mean of all atoms": 0.04}, "moments_muB": {"cell": 1.0, "Si112": 0.71}, "gap_eV": {"r²SCAN+rVV10": 2.1, "HSE06-D3(BJ)": 2.5}, "band_edges_from_the_vacuum_eV": {"r²SCAN+rVV10": {"highest_filled": -5.27, "lowest_empty": -3.18}, "HSE06-D3(BJ)": {"highest_filled": -5.54, "lowest_empty": -3.04}}, "dipole_e_Å": -0.09}, {"state": "the leaving gas", "is": "a molecule of HCl", "lengths_Å": {"H116–Cl113": 1.28}, "stiff_vibrations_per_cm": [2971], "bonded_neighbours_Å": {"Cl113": "H116 1.28", "H116": "Cl113 1.28"}, "bader_charges_e": {"Cl113": -0.29, "H116": 0.29}, "loewdin_charges_e": {"Cl113": -0.19, "H116": 0.28, "mean of all atoms": 0.05}, "homo_lumo_gap_eV": {"r²SCAN+rVV10": 7.77, "HSE06-D3(BJ)": 8.28}}]}, "structures": {"about": "Positions in Å of the reacting groups and the atoms that hold them, with the vacuum along +z. The slab is periodic in its plane, so two bonded atoms may be printed a cell apart. The minima and saddles are r²SCAN+rVV10's.", "the surface before the step": "Si9 4.45 5.05 13.36; Si112 3.70 4.62 15.57; Cl113 5.35 5.14 16.73; H114 2.61 5.53 15.99; H115 3.32 3.24 15.98", "the surface after the step": "Si9 4.46 5.06 13.37; Si112 3.74 4.47 15.54; H114 4.91 4.50 16.45; H115 2.66 5.33 16.12"}, "run_times": ["relaxations with the learned potential PET-MAD and D3(BJ) (115 atoms): 26 s on 8 vCPUs (Intel Xeon).", "search for the step's paths with the learned potential PET-MAD and D3(BJ), 2 runs (116 atoms): 2,003 to 2,363 s each on 16 vCPUs (AMD EPYC, Intel Xeon).", "r²SCAN+rVV10 relaxation in our DFT code, with the learned potential PET-MAD choosing the steps, 8 runs (114 to 116 atoms): 38 to 410 s each on 16 vCPUs (AMD EPYC, AMD EPYC 9755, Intel Xeon).", "r²SCAN+rVV10 single point in our DFT code, with a search for lower electronic states, 8 runs (114 to 116 atoms): 78 to 768 s each on 16 vCPUs (AMD EPYC, Intel Xeon, Intel Xeon 6975P-C).", "r²SCAN+rVV10 relaxation of a molecule in our DFT code, with the learned potential PET-MAD choosing the steps, 3 runs (1 to 2 atoms): 18 to 35 s each on 8 vCPUs (AMD EPYC, Intel Xeon).", "r²SCAN+rVV10 single point of a molecule in our DFT code, with a search for lower electronic states, 3 runs (1 to 2 atoms): 12 to 34 s each on 8 vCPUs (AMD EPYC, Intel Xeon).", "r²SCAN+rVV10 search for saddles and their ends in our DFT code, with the learned potential PET-MAD choosing the steps, 3 runs (116 atoms): 961 to 16,714 s each on 16 vCPUs (AMD EPYC, Intel Xeon).", "search for the lowest product with the learned potential PET-MAD and D3(BJ), 2 runs (116 atoms): 121 to 144 s each on 16 vCPUs (AMD EPYC).", "rev-vdW-DF2 single point of a molecule in our DFT code, with a search for lower electronic states, 3 runs (1 to 2 atoms): 10 to 24 s each on 8 vCPUs (AMD EPYC, Intel Xeon).", "RPBE single point of a molecule in our DFT code, with a search for lower electronic states, 3 runs (1 to 2 atoms): 7 to 13 s each on 8 vCPUs (AMD EPYC, Intel Xeon).", "HSE06-D3(BJ) single point of a molecule in our DFT code, with a search for lower electronic states, 3 runs (1 to 2 atoms): 8 to 22 s each on 8 vCPUs (AMD EPYC, Intel Xeon).", "ωB97M-V single point of a molecule in our DFT code, with a search for lower electronic states, 3 runs (1 to 2 atoms): 18 to 64 s each on 8 vCPUs (AMD EPYC, Intel Xeon).", "rev-vdW-DF2 single point in our DFT code, with a search for lower electronic states, 7 runs (114 to 116 atoms): 52 to 251 s each on 16 vCPUs (AMD EPYC, Intel Xeon).", "RPBE single point in our DFT code, with a search for lower electronic states, 7 runs (114 to 116 atoms): 50 to 242 s each on 16 vCPUs (AMD EPYC, Intel Xeon).", "HSE06-D3(BJ) single point in our DFT code, with a search for lower electronic states, 3 runs (114 to 116 atoms): 341 to 580 s each on 16 vCPUs (AMD EPYC, Intel Xeon).", "ωB97M-V single point in our DFT code, with a search for lower electronic states, 3 runs (114 to 116 atoms): 1,191 to 2,355 s each on 16 vCPUs (AMD EPYC, Intel Xeon).", "r²SCAN+rVV10 force constants by finite differences in our DFT code, 7 runs (114 to 116 atoms): 247 to 1,502 s each on 16 vCPUs (AMD EPYC, Intel Xeon).", "r²SCAN+rVV10 force constants by finite differences in our DFT code, 3 runs (1 to 2 atoms): 24 to 38 s each on 8 vCPUs (AMD EPYC, Intel Xeon).", "HSE06-D3(BJ) single point in our DFT code, with a search for lower electronic states, 4 runs (114 to 116 atoms): 17 to 21 s each on one H100.", "ωB97M-V single point in our DFT code, with a search for lower electronic states, 4 runs (114 to 116 atoms): 38 to 1,127 s each on one H100."]}